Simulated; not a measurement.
{"formula": "ZnGa3Al", "space_group": "P-1", "property": "orbital make-up of the electronic states", "method": {"name": "r²SCAN, with Löwdin's projections of the states", "program": "our DFT code", "known_error": "In our tests on 61 crystals, our DFT code and VASP agreed within 0.05 eV on a centre and 1 point on a share nine times in ten, but another choice of orbitals often changes a share by 10 to 60% of itself, and typically moves a centre by 0.1 eV, or by 0.3 for an early metal's d and 0.7 for a metal's p."}, "notes": ["Our DFT code projects the states on free atoms' orbitals, made orthogonal by Löwdin's method, and our own script averages over energy, so counts and shares are approximate.", "A shell's centre is the mean energy of the middle 80% of its filled states, over all its element's atoms, and its marks are the means around their 10% and 90% points. Its count includes its share of the bonds, so a formally empty shell has one too.", "In our tests against measurement (in arXiv:1505.05245 and arXiv:2007.11150), r²SCAN put the d states of Zn and Cd 1.6 to 3.2 eV too high.", "Energies are from the Fermi level, and states are counted down to −17 eV. A shell may have gaps between its marks, so its centre is a mean and needn't be a level. Weight in a distant band can pull a mark far out, and the centre too.", "Densities of states are of both spins, and are converged to about 5%, except beside narrow peaks and in dips. Those at the Fermi level are averaged over about 0.1 eV, so beside a steep edge they take in its tail.", "The rest of the states lies in shells that aren't named, such as most elements' outer s, or in no orbital, as between the atoms. Most metals' empty p shells aren't projected on, so their neighbours' counts and shares take in part of that weight."], "values": {"filled_shells": {"Zn 3d": {"electrons_per_atom": 9.9, "centre_eV": -7.83, "lower_mark_eV": -8.1, "upper_mark_eV": -7.5}, "Ga 4s": {"electrons_per_atom": 1.2, "centre_eV": -5.87, "lower_mark_eV": -10.1, "upper_mark_eV": -1.3}, "Ga 4p": {"electrons_per_atom": 2.1, "centre_eV": -4.07, "lower_mark_eV": -8.9, "upper_mark_eV": -0.8}, "Al 3p": {"electrons_per_atom": 2.0, "centre_eV": -4.73, "lower_mark_eV": -9.5, "upper_mark_eV": -0.9}}, "states_at_the_fermi_level_per_eV_per_atom": 0.31, "mean_states_per_eV_per_atom_in_ranges_from_the_fermi_level": {"−1.5 to 0 eV": 0.33, "−0.3 to 0 eV": 0.31, "0 to 0.3 eV": 0.31, "0 to 1.5 eV": 0.35}, "shares_at_the_fermi_level_percent": {"Ga 4p": 51, "Ga 4s": 19, "Al 3p": 13, "Zn 3d": 1, "the rest": 17}, "states_at_the_fermi_level_per_eV_per_atom_of_its_element": {"Zn 3d": 0.012, "Ga 4s": 0.097, "Ga 4p": 0.26, "Al 3p": 0.19}}, "structure": {"cell": {"a": 5.158, "b": 5.429, "c": 6.967, "alpha": 115.91, "beta": 94.63, "gamma": 97.84}, "sites": [["Zn", "2i", 0.0869, 0.3976, 0.217], ["Ga", "2i", 0.0891, 0.8893, 0.1994], ["Ga", "2i", 0.2977, 0.3662, 0.5905], ["Ga", "2i", 0.4851, 0.2481, -0.0001], ["Al", "2i", 0.2942, 0.8638, 0.5845]], "relaxed_in": "r²SCAN", "starting_structure": "a calculated one from the Alexandria database"}, "ground_state": {"method": "r²SCAN", "program": "our DFT code", "energy_above_hull_meV_per_atom": 102, "magnetic_order": "none"}, "notes_on_the_results": {"notes": ["Within 1.5 eV of the Fermi level the density of states, per eV and atom and averaged over about 0.1 eV, is highest (0.39) at the upper end of that range. Within 1.5 eV of the Fermi level it is lowest (0.31) at −0.10 eV."]}, "run_times": {"this_property": ["Our DFT code, r²SCAN single point with density of states (10 atoms, 294 k-points, 1,859-point k-mesh for the density of states): 58 s on 16 vCPUs (AMD EPYC)."]}}